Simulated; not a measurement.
{"formula": "InSb", "space_group": "F-43m", "property": "the optical frequencies, with the atoms that move in each", "method": {"name": "lattice dynamics at Γ, starting from the crystal as relaxed in PBE0", "program": "our DFT code", "run_in": "PBE0", "as_run": ["Our DFT code calculated the vibrations at Γ by perturbation theory in PBE0, for the relaxed crystal."], "in_general": "The harmonic frequencies at the zone centre of the primitive cell are calculated in the ground state's own method and magnetic order, for a metal or an insulator. They leave out the longitudinal shift, anharmonicity and the rest of the zone, so they can't show that a crystal is stable. Against 15 or more crystals' measurements, r²SCAN's and HSE06's highest frequency was typically 2 or 3% off, more if soft. Our DFT code gives the force constants, or VASP the forces on displaced atoms, from which our own scripts take them. The scripts impose the crystal's symmetry and the acoustic sum rule, and find the modes."}, "notes": ["Our DFT code calculated the vibrations at Γ by perturbation theory in PBE0, for the relaxed crystal."], "values": {"lowest_optical_vibration_at_Γ_in_cm⁻¹": 179, "highest_vibration_at_Γ_without_the_longitudinal_shift_in_cm⁻¹": 179}, "structure": {"cell": {"a": 6.538}, "sites": [["In", "4a", 0, 0, 0], ["Sb", "4c", 0.25, 0.25, 0.25]], "relaxed_in": "PBE0", "starting_structure": "a measured one from the Crystallography Open Database"}, "notes_on_the_results": {"notes": ["Optical vibrations at Γ in cm⁻¹: 179 (×3). Its kinetic energy is 51% In and 49% Sb. In a polar crystal these are the transverse frequencies.", "Each element's frequency in cm⁻¹, if one of its atoms moved in every primitive cell, all in step, with the other atoms held, as a root mean square over sites and directions: In 128 and Sb 125. The root mean square of all the frequencies at Γ, with the three acoustic ones as zero, is 126 cm⁻¹."]}, "run_times": {"this_calculation": ["Our DFT code, PBE0 DFPT Γ-point phonons with their ground state (2 atoms, 8×8×8 k-mesh): 50 s on 32 vCPUs (AMD EPYC)."]}}